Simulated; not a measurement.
{"formula": "PtHg", "space_group": "P4/mmm", "property": "relaxed structure and ground state", "method": {"name": "r²SCAN", "program": "VASP 6.6.1", "in_general": "The crystal is relaxed with density functional theory in VASP, a plane-wave PAW code, using r²SCAN, a meta-GGA functional, with spin. DFT starts from a learned potential's guess (PET-MAD or PET-OMat) where that lies near the starting structure, and from the starting structure too where the guess goes far. A few collinear magnetic orders are tried wherever a moment survives, and the relaxation keeps the starting symmetry unless such an order lowers it. All this is at 0 K, for perfectly ordered crystals, without zero-point energy, spin–orbit coupling, a Hubbard U or long-range dispersion forces. VASP gives the energies, forces and stresses, and our own optimiser moves the atoms and the cell, with the stress corrected for the finite cutoff."}, "values": {"volume_Å3_per_atom": 17.61, "density_g_per_cm3": 18.65, "formation_energy_eV_per_atom": -0.011, "cohesive_energy_eV_per_atom": 3.07, "band_gap_eV": 0.0, "magnetic_order": "none"}, "structure": {"cell": {"a": 2.999, "c": 3.917}, "sites": [["Pt", "1a", 0, 0, 0], ["Hg", "1d", 0.5, 0.5, 0.5]], "relaxed_in": "r²SCAN", "starting_structure": "a measured one from the Crystallography Open Database", "before_relaxation": {"space_group": "P4/mmm", "cell": {"a": 2.971, "c": 3.825}, "sites": [["Pt", "1a", 0, 0, 0], ["Hg", "1d", 0.5, 0.5, 0.5]]}}, "measured": ["Measured at an unlisted temperature: a = 2.971 Å and c = 3.825 Å (Monatshefte für Chemie 84, 692, 1953; COD 1523215). The relaxed volume is 4.3% larger."], "notes_on_the_results": {"notes": ["Relaxed PtHg: space group P4/mmm, 2 atoms in the primitive cell, 17.61 Å³ per atom, 18.65 g/cm³", "Neighbours: Pt has 8 Hg at 2.89 Å and 4 Pt at 3.00 Å [cuboctahedron]. Hg has 8 Pt at 2.89 Å and 4 Hg at 3.00 Å [cuboctahedron].", "Formation energy: −0.011 eV per atom, from fcc Pt (space group Fm-3m) and solid Hg (space group R-3m).", "Magnetism: no moments. No lower state came from starting with parallel spins.", "Band gap (r²SCAN): none, so it is a metal. The density of states at the Fermi level, averaged over about 0.1 eV, is 0.25 per eV per atom."]}, "run_times": {"this_calculation": ["VASP, r²SCAN single point, 3 runs (2 atoms, light settings): from 16 s (150 k-points, spin-polarised) to 24 s (1,134 k-points, spin-polarised) on 16 vCPUs, summing to 63 s.", "The learned potential PET-OMat, finite-difference Hessian to precondition DFT's relaxation, 2 runs (2 atoms): 10 to 11 s each on 4 vCPUs (Intel Xeon).", "VASP, r²SCAN relaxation (2 atoms, 1,372 k-points, 2 steps): 48 s on 16 vCPUs (Intel Xeon).", "VASP, r²SCAN relaxation (2 atoms, 2,916 k-points, 2 steps): 63 s on 32 vCPUs (Intel Xeon).", "VASP, r²SCAN single point with band energies (2 atoms, 1,134 k-points, bands at 288 k-points): 45 s on 16 vCPUs (AMD EPYC).", "Together these used 77 vCPU-minutes."]}}